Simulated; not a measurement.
{"formula": "IrCl4F6", "space_group": "P2_1/c", "property": "magnetic moments under pressure", "method": {"name": "r²SCAN+rVV10, from cells of slightly less and more volume with the shape and atoms relaxed, at 0 K", "program": "dft", "known_error": "In our tests of r²SCAN on three strongly magnetic metals, the net moment's fall with pressure was within 12% of the measured one in two of them, but three times too small in YFe₂, and in 29 crystals whose d ln m/d ln V was 1 or more, another meta-GGA found no magnetic order in half, and typically differed by a factor of two in the rest."}, "notes": ["Its molecules, chains or layers are only weakly bound to one another, so the modulus, and any slope per GPa, is rough.", "The values leave out spin–orbit coupling.", "The remaining notes are on the crystal's structure and ground state.", "The crystal's molecules are separate and have unpaired electrons, so the run could miss a gap that needs those to stay on their own molecules, or the molecules to distort or pair up.", "Without a U, r²SCAN+rVV10 can turn an insulating oxide or halide with moments into a metal.", "The magnetic orders were compared without spin–orbit coupling, which is strong on Ir, and can change which is lowest.", "r²SCAN+rVV10 can give a metal moments that are too large, or that the real one lacks, and can choose the wrong order."], "caution": "The crystal's structure or ground state is in some doubt; see the notes after the results.", "values": {"log_moment_slope_with_log_volume": 0.01, "hydrostatic_bulk_modulus_GPa": 12.1}, "structure": {"cell": {"a": 4.992, "b": 11.003, "c": 7.298, "beta": 95.97}, "sites": [["Ir", "2a", 0, 0, 0], ["Cl", "4e", 0.2052, 0.1447, 0.5361], ["Cl", "4e", 0.4774, 0.6518, 0.1048], ["F", "4e", 0.1113, 0.628, 0.3594], ["F", "4e", 0.1704, 0.573, 0.7108], ["F", "4e", 0.3101, 0.0864, 0.9664]], "relaxed_in": "r²SCAN+rVV10", "starting_structure": "a calculated one from the Materials Project"}, "ground_state": {"method": "r²SCAN+rVV10", "program": "dft", "energy_above_hull_meV_per_atom": 3, "magnetic_order": "ferromagnetic", "kind_of_order_is_decided_in_this_method": false}, "notes_on_the_results": {"notes": ["With 2% less and more volume (steps of 0.02 in ln V), and the shape and atoms relaxed, in the same magnetic order, the pressure changes by +0.26 and −0.22 GPa, which is a bulk modulus of 12.1 GPa. Each 1% of volume changes a by 0.26%, b by 0.44% and c by 0.28%, and the angles too.", "The integral of the spin density's size, which is 0.28 μB per atom, changes by −0.02% when squeezed and by +0.01% when stretched, so d ln m/d ln V is 0.01. The net moment doesn't change.", "The remaining notes are on the crystal's structure and ground state.", "The magnetic order is undecided, since the lowest states are too close to rank with confidence.", "Spin–orbit coupling takes the ground state's density of states at the Fermi level from 0.30 to 0.53 per eV per atom. So large a change may come from a sharp peak, and is then unreliable."]}, "run_times": {"this_property": ["r²SCAN+rVV10 relaxation in a fixed cell, 9 runs (22 atoms, 240 k-points, spin-polarised): from 35 s (1 step) to 4.0 min (4 steps) on 16 vCPUs, summing to 18 min."]}}